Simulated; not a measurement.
{"formula": "Ti4Co2Zn5", "space_group": "P2/m", "property": "magnetic ground state among collinear orders", "method": {"name": "r²SCAN", "program": "dft", "known_error": "On metals of V to Ni other than oxides and halides in our tests, it told rightly whether a magnet has a net moment or is an antiferromagnet in 82 of 96, made strong magnets' net moments 14% too large on average, and gave moments to 13 of 22 that have no magnetic order. Its competing phases and elements may have used any of our builds. Put on one zero, their energies agreed within 0.13 meV per atom in nine of ten, but about one magnetic run in fifty ended in another state."}, "notes": ["The moments are spins alone, and a site's is that within a sphere whose radius is about 0.4 of its atom's shortest bond.", "A label such as Ti1 counts that element's sites, in the structure's order.", "r²SCAN puts the magnetic metals Cr, Fe and Co too low in energy beside many of their compounds, so one that has been made can seem unstable, most of all where that element is among its competing phases.", "Plain r²SCAN's moments in the antiferromagnetic metals that we tested were about right where the measured ones are large, but 1 to 2 μB too high where those are about 2 μB or less. Plain r²SCAN also gives moments, small or large, to many metals that have no magnetic order."], "caution": "Some of these results are doubtful; see the notes after them.", "structure": {"cell": {"a": 6.669, "b": 2.881, "c": 8.394, "beta": 93}, "sites": [["Ti", "2m", 0.2725, 0, 0.5514], ["Ti", "2m", 0.3456, 0, 0.1364], ["Co", "2n", 0.4299, 0.5, 0.3573], ["Zn", "1b", 0, 0.5, 0], ["Zn", "2n", 0.0507, 0.5, 0.312], ["Zn", "2n", 0.303, 0.5, 0.8427]], "relaxed_in": "r²SCAN", "starting_structure": "a calculated one from the Alexandria database"}, "values": {"magnetic_order": "antiferromagnetic", "kind_of_order_is_decided_in_this_method": true, "net_moment_μB_per_formula_unit": 0.0, "site_moments_μB": {"Ti1": [0.1, -0.1], "Ti2": [0.29, -0.29], "Co": [0.7, -0.7]}, "list_of_orders": [{"order": "the ground state's order (spins opposed in all of the Co–Ti2 pairs at 2.40 Å, all of the Co–Co pairs at 2.52 Å, all of the Ti2–Ti2 pairs at 3.14 Å and none at 5.03 Å)", "energy_meV_per_magnetic_atom": -1.3}, {"order": "spins opposed in all of the Co–Ti2 pairs at 2.40 Å, all of the Co–Co pairs at 2.52 Å, none of the Ti2–Ti2 pairs at 3.14 Å and all at 5.03 Å", "energy_meV_per_magnetic_atom": -0.2}, {"order": "spins opposed in all of the Co–Ti2 pairs at 2.40 Å, none of the Co–Co pairs at 2.52 Å, none of the Ti2–Ti2 pairs at 3.14 Å and none at 5.03 Å", "energy_meV_per_magnetic_atom": 0}]}, "ground_state": {"method": "r²SCAN", "program": "dft", "energy_above_hull_meV_per_atom": 108}, "notes_on_the_results": {"notes": ["By their coarse meshes of k-points, the list's energies can be several meV off.", "Spins are opposed in all of the Co–Co pairs at 2.53 Å and in none at 2.88 Å. The spins form (1 0 −2) layers 1.6 to 2.1 Å apart, two up and two down.", "This is the lowest state found from 33 collinear starts. The list's distances and energies, per Co, are from rougher runs with fewer k-points, on the structure relaxed from parallel spins. With the two compared states relaxed and with the full k-points, this state lies 2.8 meV per Co below the state that parallel spins led to. Some spins of a parallel start turned over by themselves, so there is no relaxed parallel state to compare with. The list leaves out further states, from +1.3 up."]}}